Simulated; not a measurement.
{"formula": "NbMnP", "space_group": "Pnma", "property": "surface energy and work function", "of": {"face": "(0 0 1)", "termination": "Mn, with P at 0.53 Å beneath it as cut"}, "method": {"name": "r²SCAN on a slab", "program": "dft", "known_error": "In our r²SCAN tests on four faces of Fe and Ni, work functions were 0.25 to 1.0 eV too low, and Fe's mean surface energy matched measurement; other magnets' are untested."}, "notes": ["The slab was started in the crystal's magnetic order, and no other was tried at the face.", "The surface stress is rough: in our test on one face of a metal, it went from 0.8 to 1.9 N/m with the mesh and the thickness.", "The moments are sizes, for each element's outermost atoms, however deep those lie. Each is within a sphere whose radius is about 0.4 of its atom's shortest bond, so a change in that bond at the face changes the value by that alone.", "The slab is bare and stoichiometric. A learned potential (PET-OMat) chose its cut and starting positions, from which r²SCAN relaxed it. A reconstruction may have been missed, and no other thickness was tried.", "The remaining notes are on the crystal's structure and ground state.", "r²SCAN can give a metal moments that are too large, or that the real one lacks, and can choose the wrong order."], "values": {"surface_energy_J_per_m2": 2.03, "work_function_eV": 4.0, "tensile_surface_stress_averaged_over_directions_N_per_m": 1.7, "outer_atoms_move_out_from_slab_middle_A": {"Mn": 0.11}, "moment_within_spheres_of_topmost_atoms_μB": {"Mn": 3.96}, "their_moment_within_spheres_in_the_crystal_μB": {"Mn": 2.48}}, "structure": {"cell": {"a": 6.22, "b": 3.504, "c": 7.421}, "sites": [["Nb", "4c", 0.0332, 0.25, 0.1669], ["Mn", "4c", 0.1392, 0.25, 0.5611], ["P", "4c", 0.267, 0.25, 0.8678]], "relaxed_in": "r²SCAN", "starting_structure": "a calculated one from the Materials Project", "slab": {"atoms": 24, "thickness_A": 14.8, "surface_cell": {"a": 3.5, "b": 6.22, "gamma": 90.0}}}, "ground_state": {"method": "r²SCAN", "program": "dft", "energy_above_hull_meV_per_atom": 0, "magnetic_order": "antiferromagnetic"}, "notes_on_the_results": {"notes": ["The cut breaks 18.4 Mn–P (2.34 Å), 18.4 Nb–Mn (2.98 to 3.00 Å), 9.2 Mn–Mn (2.63 Å), 9.2 Nb–Nb (3.06 Å) and 9.2 Nb–P (2.65 Å) bonds per nm², for the two new faces together.", "Another cut of this face gives 2.29 J/m²."]}, "run_times": {"this_property": ["The learned potential PET-OMat, first guess at the structure, which DFT may not use (12 atoms): 17 s on 4 vCPUs (AMD EPYC).", "The learned potential PET-OMat, screening and relaxations of candidate slabs, 3 runs (at most 96 atoms): from 43 s (1 face) to 3.2 min (13 faces) on 16 vCPUs, summing to 4.7 min.", "r²SCAN relaxation in a fixed cell (60 atoms, 20 k-points, spin-polarised, cell with vacuum, 6 steps): 2.5 min on 16 vCPUs (Intel Xeon).", "r²SCAN single point, 2 runs (spin-polarised): 6 s (12 atoms, 1,344 k-points) and 8 s (60 atoms, 48 k-points, cell with vacuum) on one H100 GPU.", "r²SCAN relaxation in a fixed cell, 4 runs (spin-polarised, cell with vacuum): from 45 s (24 atoms, 66 k-points, 5 steps) to 3.4 min (48 atoms, 30 k-points, 6 steps) on 16 vCPUs (AMD EPYC), summing to 6.9 min.", "r²SCAN single point, 7 runs (spin-polarised): from 38 s (12 atoms, 1,296 k-points) to 2.8 min (48 atoms, 64 k-points, cell with vacuum) on 16 vCPUs (AMD EPYC), summing to 10 min.", "Together these used 6.4 vCPU-hours and 13 s of an H100.", "These runs were for 5 cuts of its faces together."]}}